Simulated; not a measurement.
{"material": "amorphous SiO₂/largely crystalline HfO₂ with an oxide layer of 50% Hg and 50% Lu", "family": "dipole layers between amorphous silica and largely crystalline hafnia", "design": {"dopant": "Lu", "codopant": "Hg", "share": 50}, "added_cations_1e14_per_cm2": {"Hg": 3.63, "Lu": 3.63}, "method": "Learned potentials made this structure. NEP89 quenched the two films, and PET-MAD relaxed them, and then, with every mass set to 25 u, melted the middle of the stack at 5000 K, held it at 3200 K for 4.5 ps, cooled it to 1400 K in 9 ps and then to 100 K, and relaxed it. r²SCAN at 500 eV (PAW, Γ point, dipole correction) then relaxed it for up to 12 steps, towards 0.12 eV/Å. Atoms tagged 0 stayed where the potentials put them, and those tagged 2 moved as one body. The undoped stacks' and crystalline oxides' values were calculated beforehand in the DFT code, with the same PAW files. A threshold shift is the vacuum step of a blank, which is the same stack with a layer of HfO₂, less this stack's.", "check_against_measurements": "This method missed its check: for six elements, differences between mean shifts were 0.32 V off, where 0.25 was allowed and predicting no change gives 0.44. That supports a large change's direction, and not its size. The other quantities are unchecked. No measured shift was compared for Hg. No measured shift was compared for Lu.", "limits": "There is no silicon channel, gate metal or fixed charge, and the layer was put at the interface by hand. The potentials have no explicit long-range electrostatics. PET-MAD's energies favour large dipoles more than r²SCAN's do, so it probably exaggerates differences between layers. The slab's free faces can set its gap. The melt's height is fixed by an assumed volume for each oxide, which the added thickness mostly repeats.", "note": "This is one small glass. Its step scatters from glass to glass by 0.6 to 1.2 V, depending on the layer, so only the mean of many is a prediction. A state's shares are as the DFT code divides it among the atoms, and another division would give other shares.", "zero_of_the_shifts": "The blank only adds HfO₂ to HfO₂, which should shift nothing, yet its vacuum step lies 0.26 ± 0.05 V from that of the stack with no layer, for an unknown cause. So the zero of these shifts is unsure by about that much, and those from the blank were mostly more negative than the measured ones.", "r2SCAN": {"vacuum_step_hafnia_less_silica_eV": -1.378, "slab_gap_eV": 1.867, "highest_filled_state_shares": {"O": 0.94, "Si": 0.0, "Hf": 0.06, "Lu": 0.0, "Hg": 0.0}, "lowest_empty_state_shares": {"O": 0.47, "Si": 0.01, "Hf": 0.07, "Lu": 0.0, "Hg": 0.45}, "threshold_shift_V": -0.266, "largest_force_left_eV_per_angstrom": 0.664, "dopants": {"Hg": {"effective_coordination_number": 2.59, "oxygen_bond_angstrom": 2.121, "share_of_its_oxygens_on_Si": 0.11, "share_of_its_oxygens_on_Hf": 1.0}, "Lu": {"effective_coordination_number": 5.17, "oxygen_bond_angstrom": 2.201, "share_of_its_oxygens_on_Si": 0.65, "share_of_its_oxygens_on_Hf": 0.53}}, "Si_O_Si_bridges": 40, "oxygens_on_one_Si": 17, "O_O_bonds": 0}, "structure_from_the_learned_potentials": {"cell_angstrom": [10.5, 10.5, 29.0], "elements": "O O O O O O Si Si Si O O O Si O Si Si Si Si O O O O O Si O O O Si O O Si O O O Si O O O Si O O Si O O O O O Si Si O Si O O O O O Si O O Si O Si O Si Si Si O O Si O O O O Hf Hf O Hf Hf O O Hf O O O Hf O O O O O O O Hf O Hf O O O O O Hf Hf O O O Hf Hf Hf O Hf O Hf O O O Hf O Hf O O O O O Hf O O O O O Hf O O Hf O Hf O O O Hf O O Hf Hf O O O O O Lu Hg O Lu O O Lu Hg Hg O Hg Lu O O", "tags": "110011000000110100011000011101011011011011000001000010111000010101010111122221121222212121222121212221222112111121121212212111122212111111112212111111111111111111", "positions_angstrom": [[8.317, 7.571, 11.857], [3.435, 5.46, 10.679], [2.245, 6.961, 5.95], [9.739, 0.756, 5.163], [1.598, 1.275, 11.141], [5.752, 10.315, 10.665], [4.377, 3.445, 6.731], [8.325, 4.834, 6.511], [2.793, 5.748, 6.878], [3.972, 4.904, 6.099], [1.731, 2.239, 8.801], [9.006, 8.667, 5.491], [3.675, 8.362, 11.981], [4.812, 9.276, 12.637], [6.05, 4.673, 8.739], [5.528, 0.361, 12.254], [5.438, 9.182, 6.567], [8.047, 7.608, 6.288], [8.058, 1.578, 6.934], [3.494, 2.73, 10.872], [3.966, 7.949, 10.414], [2.16, 9.079, 7.7], [0.265, 2.458, 6.74], [9.608, 6.411, 8.522], [4.755, 3.789, 8.291], [6.934, 3.798, 9.811], [9.387, 4.345, 14.938], [0.723, 9.03, 11.413], [3.973, 8.956, 5.892], [8.417, 3.012, 12.018], [6.451, 1.424, 6.811], [6.228, 1.971, 11.59], [9.064, 7.024, 14.748], [10.213, 9.863, 7.37], [9.541, 6.631, 11.488], [9.809, 5.506, 12.62], [1.187, 9.284, 5.293], [5.61, 6.088, 9.36], [3.563, 5.29, 12.289], [9.506, 5.06, 7.624], [9.383, 5.941, 10.024], [8.939, 5.571, 13.982], [5.422, 9.258, 8.21], [1.712, 4.614, 7.35], [3.032, 2.526, 6.617], [6.487, 8.022, 6.161], [5.645, 2.652, 6.099], [4.066, 6.533, 9.64], [9.346, 2.083, 6.074], [3.34, 6.514, 8.19], [2.411, 8.58, 6.164], [6.914, 4.845, 7.358], [6.798, 0.188, 13.376], [8.411, 7.38, 7.897], [0.631, 9.512, 9.833], [8.545, 1.486, 10.046], [2.691, 1.687, 9.967], [0.404, 7.352, 8.293], [8.251, 6.157, 5.574], [1.647, 2.975, 7.372], [6.047, 0.08, 6.008], [2.036, 0.298, 19.05], [5.942, 1.275, 8.344], [7.516, 2.518, 10.688], [10.173, 9.781, 5.749], [5.19, 0.072, 9.185], [8.738, 3.546, 5.59], [3.623, 0.513, 9.346], [0.667, 8.96, 8.314], [2.42, 4.325, 12.863], [0.777, 1.87, 13.423], [2.24, 9.132, 12.019], [5.681, 9.32, 19.904], [2.01, 4.426, 22.305], [9.007, 4.42, 22.311], [0.258, 0.285, 22.013], [0.264, 7.01, 23.406], [10.09, 5.677, 18.963], [4.334, 1.255, 13.004], [7.262, 5.536, 22.026], [8.528, 3.832, 16.662], [7.262, 0.286, 22.02], [5.513, 5.866, 23.837], [0.243, 3.007, 21.822], [3.76, 1.757, 23.406], [10.282, 3.706, 17.963], [2.009, 0.617, 23.823], [6.512, 6.994, 18.196], [5.507, 3.054, 23.79], [10.086, 9.858, 12.239], [2.019, 8.31, 23.769], [3.778, 8.259, 21.817], [0.255, 1.758, 23.405], [6.666, 8.005, 14.962], [3.768, 7.012, 23.405], [8.712, 10.053, 15.18], [9.014, 8.307, 23.783], [3.678, 6.905, 12.844], [2.014, 5.87, 23.829], [2.002, 3.057, 23.772], [5.514, 9.672, 22.301], [9.008, 0.194, 18.472], [9.01, 0.612, 23.831], [3.763, 0.286, 22.011], [5.518, 8.308, 23.781], [7.0, 2.614, 19.732], [5.472, 5.22, 17.757], [5.513, 4.421, 22.314], [8.892, 6.848, 19.923], [3.692, 3.44, 19.67], [1.81, 4.249, 20.125], [7.136, 0.684, 15.428], [5.505, 0.612, 23.829], [8.247, 8.866, 17.792], [2.074, 9.57, 20.12], [7.258, 1.758, 23.413], [3.978, 5.896, 19.017], [9.009, 9.671, 22.304], [0.523, 0.58, 18.459], [9.017, 5.864, 23.835], [3.768, 3.008, 21.824], [8.948, 1.678, 16.73], [3.766, 5.534, 22.021], [5.219, 0.128, 18.459], [6.788, 5.455, 16.106], [9.014, 5.816, 17.296], [7.118, 0.957, 18.449], [9.001, 3.055, 23.789], [7.256, 3.005, 21.828], [2.012, 9.676, 22.297], [8.804, 9.631, 20.159], [0.26, 5.533, 22.02], [7.476, 8.131, 19.664], [3.235, 0.024, 18.021], [0.248, 2.747, 19.702], [9.289, 4.238, 20.238], [4.942, 4.709, 12.938], [1.109, 6.783, 18.292], [7.805, 7.304, 16.498], [5.575, 4.19, 20.193], [0.258, 8.257, 21.82], [7.266, 7.012, 23.412], [2.66, 2.327, 12.694], [7.268, 8.256, 21.823], [4.169, 3.595, 17.773], [8.982, 1.77, 19.812], [5.089, 1.76, 19.647], [7.368, 5.372, 13.555], [6.649, 3.383, 13.238], [3.115, 2.556, 15.73], [7.088, 2.68, 15.184], [9.996, 1.41, 11.621], [7.078, 3.796, 18.115], [4.278, 5.858, 16.088], [8.177, 8.821, 13.523], [10.344, 1.642, 15.186], [3.109, 7.66, 19.658], [5.69, 10.486, 16.518], [2.485, 6.192, 16.967], [5.554, 6.302, 14.418], [0.449, 7.446, 11.42], [2.224, 1.805, 19.705]]}, "structure_after_r2SCAN": {"cell_angstrom": [10.5, 10.5, 29.0], "elements": "O O O O O O Si Si Si O O O Si O Si Si Si Si O O O O O Si O O O Si O O Si O O O Si O O O Si O O Si O O O O O Si Si O Si O O O O O Si O O Si O Si O Si Si Si O O Si O O O O Hf Hf O Hf Hf O O Hf O O O Hf O O O O O O O Hf O Hf O O O O O Hf Hf O O O Hf Hf Hf O Hf O Hf O O O Hf O Hf O O O O O Hf O O O O O Hf O O Hf O Hf O O O Hf O O Hf Hf O O O O O Lu Hg O Lu O O Lu Hg Hg O Hg Lu O O", "tags": "110011000000110100011000011101011011011011000001000010111000010101010111122221121222212121222121212221222112111121121212212111122212111111112212111111111111111111", "positions_angstrom": [[8.496, 7.747, 11.83], [3.352, 5.484, 10.654], [2.245, 6.961, 5.95], [9.739, 0.756, 5.163], [1.6, 1.326, 11.095], [5.727, 10.384, 10.67], [4.377, 3.445, 6.731], [8.325, 4.834, 6.511], [2.793, 5.748, 6.878], [3.972, 4.904, 6.099], [1.731, 2.239, 8.801], [9.006, 8.667, 5.491], [3.692, 8.426, 11.932], [4.848, 9.29, 12.63], [6.05, 4.673, 8.739], [5.58, 0.418, 12.268], [5.438, 9.182, 6.567], [8.047, 7.608, 6.288], [8.058, 1.578, 6.934], [3.589, 2.671, 10.793], [3.983, 7.968, 10.389], [2.16, 9.079, 7.7], [0.265, 2.458, 6.74], [9.608, 6.411, 8.522], [4.755, 3.789, 8.291], [6.933, 3.777, 9.8], [9.048, 4.345, 14.697], [0.793, 9.105, 11.38], [3.973, 8.956, 5.892], [8.483, 3.076, 11.935], [6.451, 1.424, 6.811], [6.259, 2.012, 11.652], [9.085, 7.102, 14.697], [10.213, 9.863, 7.37], [9.657, 6.739, 11.443], [9.913, 5.636, 12.604], [1.187, 9.284, 5.293], [5.6, 6.065, 9.408], [3.533, 5.33, 12.251], [9.506, 5.06, 7.624], [9.413, 5.972, 10.037], [8.876, 5.72, 13.833], [5.422, 9.258, 8.21], [1.712, 4.614, 7.35], [3.032, 2.526, 6.617], [6.487, 8.022, 6.161], [5.645, 2.652, 6.099], [4.056, 6.536, 9.629], [9.346, 2.083, 6.074], [3.34, 6.514, 8.19], [2.411, 8.58, 6.164], [6.914, 4.845, 7.358], [6.868, 0.194, 13.349], [8.411, 7.38, 7.897], [0.625, 9.586, 9.815], [8.516, 1.425, 10.058], [2.717, 1.659, 9.909], [0.404, 7.352, 8.293], [8.251, 6.157, 5.574], [1.647, 2.975, 7.372], [6.047, 0.08, 6.008], [1.783, 0.428, 18.715], [5.942, 1.275, 8.344], [7.515, 2.51, 10.671], [10.173, 9.781, 5.749], [5.191, 0.071, 9.168], [8.738, 3.546, 5.59], [3.606, 0.461, 9.302], [0.667, 8.96, 8.314], [2.474, 4.295, 12.882], [0.976, 1.837, 13.528], [2.303, 9.262, 11.979], [5.414, 9.388, 19.555], [1.722, 4.548, 21.924], [8.719, 4.541, 21.93], [-0.03, 0.406, 21.632], [-0.025, 7.131, 23.025], [10.075, 5.803, 18.872], [4.351, 1.274, 13.101], [6.973, 5.656, 21.645], [8.447, 4.024, 16.558], [6.973, 0.407, 21.639], [5.224, 5.987, 23.456], [-0.046, 3.128, 21.441], [3.471, 1.878, 23.025], [10.235, 3.84, 17.68], [1.72, 0.738, 23.442], [6.31, 6.968, 18.037], [5.219, 3.176, 23.41], [10.181, 9.916, 12.27], [1.73, 8.431, 23.388], [3.489, 8.38, 21.437], [-0.034, 1.879, 23.024], [6.689, 8.169, 14.823], [3.48, 7.133, 23.025], [8.674, 10.126, 15.358], [8.726, 8.428, 23.402], [3.608, 6.959, 12.794], [1.726, 5.991, 23.448], [1.714, 3.178, 23.391], [5.225, 9.793, 21.921], [8.773, 0.224, 18.051], [8.722, 0.733, 23.45], [3.475, 0.407, 21.63], [5.23, 8.429, 23.4], [6.722, 2.66, 19.366], [5.314, 5.314, 17.479], [5.225, 4.542, 21.933], [8.794, 7.0, 19.668], [3.379, 3.585, 19.289], [1.479, 4.431, 19.762], [7.027, 0.753, 15.406], [5.217, 0.733, 23.448], [7.891, 8.923, 17.55], [1.816, 9.736, 19.789], [6.969, 1.879, 23.032], [3.633, 5.71, 18.629], [8.721, 9.792, 21.923], [0.267, 0.684, 18.119], [8.728, 5.986, 23.454], [3.479, 3.128, 21.444], [8.797, 1.927, 16.47], [3.477, 5.655, 21.64], [4.951, 0.158, 18.124], [6.691, 5.564, 15.869], [8.963, 5.92, 17.186], [6.844, 0.979, 17.812], [8.713, 3.176, 23.408], [6.967, 3.126, 21.447], [1.723, 9.797, 21.917], [8.535, 9.772, 19.793], [-0.028, 5.654, 21.639], [7.278, 8.17, 19.409], [2.968, 0.157, 17.663], [-0.054, 2.781, 19.367], [8.985, 4.317, 19.843], [4.96, 4.81, 12.835], [1.015, 7.022, 18.046], [7.721, 7.333, 16.315], [5.317, 4.249, 19.773], [-0.031, 8.378, 21.439], [6.978, 7.133, 23.032], [2.726, 2.305, 12.588], [6.979, 8.377, 21.442], [3.801, 3.654, 17.233], [8.649, 1.842, 19.347], [4.838, 1.824, 19.2], [7.34, 5.668, 13.295], [6.748, 3.599, 13.158], [4.241, 2.15, 15.878], [6.669, 2.67, 15.037], [9.987, 1.44, 11.565], [6.814, 3.823, 17.76], [4.198, 6.114, 15.843], [8.339, 8.988, 13.5], [10.308, 1.751, 15.101], [2.758, 7.527, 19.529], [5.169, 10.67, 16.036], [2.364, 6.472, 16.64], [5.507, 6.568, 14.169], [0.592, 7.506, 11.356], [1.957, 1.963, 19.319]]}, "run_times": ["melt and quench of 2 cells with the learned potential PET-MAD, 64 runs (162 atoms): 2,402 to 5,779 s each on 4 vCPUs (AMD EPYC, Intel Xeon).", "r²SCAN relaxation, 122 runs (162 atoms): 155 to 1,559 s each on 16 vCPUs (AMD EPYC, Intel Xeon).", "HSE06 single point, 3 runs (162 atoms): 502 to 911 s each on 16 vCPUs (AMD EPYC, Intel Xeon)."]}